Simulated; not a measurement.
{"formula": "Ag2FeSbO6", "space_group": "P2_1/c", "property": "orbital make-up of the electronic states", "method": {"name": "r²SCAN+U (U = 2.5 eV on Fe), with Löwdin's projections of the states", "program": "our DFT code", "known_error": "In our tests on eleven compounds of Cr to Ni, VASP's U, which acts on other orbitals than our DFT code's, gave the d states 1 to 9 points more of the valence edge, in one made the lowest empty state another band's, and moved the d states' centre up by up to 0.4 eV and the anion's p down by up to 0.6 in the five where those were compared, while another choice of orbitals often changes a share by 10 to 60% of itself."}, "notes": ["Our DFT code projects the states on free atoms' orbitals, made orthogonal by Löwdin's method, and our own script averages over energy, so counts and shares are approximate.", "A shell's centre is the mean energy of the middle 80% of its filled states, over all its element's atoms, and its marks are the means around their 10% and 90% points. Its count includes its share of the bonds, so a formally empty shell has one too.", "What a shell has below the lowest energy that is counted, as in the 2s bands of N, O and F, is left out, so its count can be short.", "Energies are from the valence-band top, and states are counted down to −12 eV, or −17 for Sb 5s. A shell may have gaps between its marks, so its centre is a mean and needn't be a level. Weight in a distant band can pull a mark far out, and the centre too.", "The U lowers the filled states of the shell that it acts on and raises the empty ones, so these figures depend on its size.", "The shares of the highest filled and the lowest empty state are means over any states that are degenerate with them. Those within 0.3 eV can differ, since a flatter band nearby can outweigh that state.", "The rest of the states lies in shells that aren't named, such as most elements' outer s, or in no orbital, as between the atoms. Most metals' empty p shells aren't projected on, so their neighbours' counts and shares take in part of that weight.", "These states are calculated without spin–orbit coupling, which would split Sb 5p.", "The remaining notes are on the crystal's structure and ground state.", "r²SCAN+U can choose the wrong magnetic order, or give one to a crystal that really has none."], "caution": "The crystal's structure or ground state is in some doubt; see the notes after the results.", "values": {"filled_shells": {"Ag 4d": {"electrons_per_atom": 9.5, "centre_eV": -2.76, "lower_mark_eV": -4.8, "upper_mark_eV": -0.7}, "Fe 3d": {"electrons_per_atom": 5.6, "centre_eV": -6.27, "lower_mark_eV": -7.4, "upper_mark_eV": -2.4}, "Sb 5s": {"electrons_per_atom": 0.7, "centre_eV": -8.6, "lower_mark_eV": -9.1, "upper_mark_eV": -5.0}, "Sb 5p": {"electrons_per_atom": 1.1, "centre_eV": -5.27, "lower_mark_eV": -6.9, "upper_mark_eV": -2.2}, "O 2p": {"electrons_per_atom": 5.1, "centre_eV": -3.14, "lower_mark_eV": -6.2, "upper_mark_eV": -0.6}}, "shares_within_0.3_eV_of_the_valence_band_top_percent": {"O 2p": 62, "Ag 4d": 34, "Fe 3d": 2, "the rest": 2}, "shares_within_0.3_eV_of_the_conduction_band_bottom_percent": {"O 2p": 52, "Ag 4d": 42, "Fe 3d": 3, "Sb 5p": 1, "the rest": 3}, "shares_of_the_highest_filled_state_percent": {"O 2p": 64, "Ag 4d": 34, "the rest": 2}, "shares_of_the_lowest_empty_state_percent": {"O 2p": 51, "Ag 4d": 45, "Sb 5p": 1, "the rest": 3}}, "structure": {"cell": {"a": 5.346, "b": 5.482, "c": 9.442, "beta": 123.43}, "sites": [["Ag", "4e", 0.2323, 0.0673, 0.7198], ["Fe", "2a", 0, 0, 0], ["Sb", "2d", 0.5, 0, 0.5], ["O", "4e", 0.1399, 0.049, 0.2569], ["O", "4e", 0.269, 0.7124, 0.0606], ["O", "4e", 0.3593, 0.2175, 0.0669]], "relaxed_in": "r²SCAN+U (U = 2.5 eV on Fe)", "starting_structure": "a calculated one from the Open Quantum Materials Database"}, "ground_state": {"method": "r²SCAN+U", "program": "our DFT code", "energy_above_hull_meV_per_atom": 133, "magnetic_order": "antiferromagnetic"}, "notes_on_the_results": {"notes": ["The remaining notes are on the crystal's structure and ground state.", "The electrons with a U may settle in several states, and this is the lowest that a search found in this cell.", "The crystal has moments on Ag, which has no U, and in our tests on such compounds the gap in r²SCAN+U was typically a third of HSE06's."]}, "run_times": {"this_property": ["Our DFT code, r²SCAN+U single point with density of states (40 atoms, 96 k-points, 462-point k-mesh for the density of states, spin-polarised): 6.3 min on 16 vCPUs (Intel Xeon)."]}}